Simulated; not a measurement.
{"formula": "CrHP2O7·7H2O", "space_group": "P-1", "property": "band gap", "method": {"name": "HSE06, without phonons or spin–orbit coupling", "program": "dft", "known_error": "In our tests on 44 magnetic insulators of 3d metals, HSE06 missed the measured gap, mostly an edge of absorption, by 0.7 eV on average, and was usually too wide."}, "notes": ["The least direct gap is taken within one spin.", "HSE06's band edges were sought on its k-mesh, at points where the ground state's bands lie at or near their edges, and where its own levels pointed to a narrower gap. So a place that symmetry doesn't fix is usually taken from those bands, and is only rough.", "Excitations within a partly filled d shell can absorb light far below this gap.", "Coordinates of k are in the reciprocal axes of the conventional cell.", "The remaining notes are on the crystal's structure and ground state.", "r²SCAN+U+rVV10 can choose the wrong magnetic order, or give one to a crystal that really has none."], "caution": "The crystal's structure or ground state is in some doubt; see the notes after the results.", "values": {"band_gap_eV": 5.7, "gap_type": "indirect, but nearly direct", "valence_top_at": "zone-boundary point k = (0, 0, 0.5)", "conduction_bottom_at": "near k = (0.31, 0.45, 0.17)", "least_direct_gap_eV": 5.73, "least_direct_gap_at": "near k = (0.17, 0.6, 0.08)", "sizes_of_the_largest_moments_within_atomic_spheres_μB": {"Cr": 2.45}}, "structure": {"cell": {"a": 6.926, "b": 8.735, "c": 10.513, "alpha": 68.21, "beta": 88.3, "gamma": 68.41}, "sites": [["Cr", "2i", 0.2247, 0.0822, 0.2313], ["H", "2i", 0.0781, 0.2649, 0.8263], ["H", "2i", 0.1142, 0.0843, 0.8156], ["H", "2i", 0.1758, 0.2779, 0.5993], ["H", "2i", 0.158, 0.2693, 0.4524], ["H", "2i", 0.2263, 0.8574, 0.4738], ["H", "2i", 0.2127, 0.405, 0.1036], ["H", "2i", 0.2332, 0.7635, 0.3671], ["H", "2i", 0.2625, 0.5868, 0.2556], ["H", "2i", 0.3003, 0.4709, 0.4151], ["H", "2i", 0.3962, 0.8749, 0.0907], ["H", "2i", 0.4026, 0.2689, 0.0569], ["H", "2i", 0.436, 0.4644, 0.6767], ["H", "2i", 0.4174, 0.1145, 0.8247], ["H", "2i", 0.4417, 0.0853, 0.5877], ["H", "2i", 0.4609, 0.8838, 0.6538], ["P", "2i", 0.2041, 0.674, 0.7203], ["P", "2i", 0.1965, 0.7346, 0.9729], ["O", "2i", -0.0042, 0.1009, 0.1138], ["O", "2i", 0.0338, 0.2524, 0.3056], ["O", "2i", 0.1502, 0.6135, 0.1055], ["O", "2i", 0.1611, 0.1835, 0.7835], ["O", "2i", 0.1771, 0.8798, 0.378], ["O", "2i", 0.2433, 0.2856, 0.5149], ["O", "2i", 0.2848, 0.4974, 0.6952], ["O", "2i", 0.2724, 0.6138, 0.8804], ["O", "2i", 0.2627, 0.29, 0.0917], ["O", "2i", 0.3028, 0.7995, 0.6359], ["O", "2i", 0.3264, 0.5716, 0.3452], ["O", "2i", 0.3729, 0.7897, 0.9899], ["O", "2i", 0.429, 0.9189, 0.1598], ["O", "2i", 0.4582, 0.0387, 0.3593]], "relaxed_in": "r²SCAN+U+rVV10 (U = 1 eV on Cr)", "starting_structure": "a measured one from the Crystallography Open Database"}, "ground_state": {"method": "r²SCAN+U+rVV10", "program": "dft", "energy_above_hull_meV_per_atom": 0, "band_gap_eV": 4.07, "magnetic_order": "ferromagnetic", "kind_of_order_is_decided_in_this_method": false}, "notes_on_the_results": {"notes": ["Both edges belong to the majority spin.", "The remaining notes are on the crystal's structure and ground state.", "The magnetic order is undecided, since the lowest states are too close to rank with confidence.", "The gap depends on the order: in r²SCAN+U+rVV10 and on the same k-points, another state, with opposed spins and no net moment, has a gap that is 0.06 eV wider."]}, "run_times": {"this_property": ["HSE06 single point with band energies (64 atoms, 12 k-points, bands at 10 k-points, spin-polarised): 71 s on 16 vCPUs (AMD EPYC)."]}}